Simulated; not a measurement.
{"formula": "Cs3AcSc2Te6", "space_group": "C2/m", "property": "relaxed structure and formation energy", "method": {"name": "r²SCAN+rVV10", "program": "dft", "known_error": "On compounds with a large volume per atom in our tests, it missed measured formation enthalpies by 0.06 eV per atom and volumes by 1.7% on average."}, "notes": ["A learned potential took the relaxation's first steps, and DFT finished it. No distortion of lower symmetry was looked for, except any that an order of spins or orbitals brings, so the crystal may be unstable against one.", "The values with spin–orbit coupling rest on a further run, with no atom moved. All the others leave it out.", "The hull is built from a list of measured and predicted phases of these elements, in the same method. Most of those were relaxed by a learned potential and then loosely by DFT, which in a few left the potential's cell as it was.", "In our tests the cohesive energies of 22 transition metals missed by 0.4 eV per atom on average, and a compound carries its elements' errors in proportion.", "A label such as Cs1 counts that element's sites, in the structure's order.", "The formation energy is relative to bcc Cs, hcp Sc (ferromagnetic in r²SCAN+rVV10, unlike the real metal; the moments lower that metal by about 40 meV per Sc atom), fcc Ac and trigonal Te.", "Our list of phases has no other structure of this formula, so none was compared.", "Actinium has no stable isotope, so this crystal is radioactive.", "The gap in r²SCAN+rVV10 is typically 20 to 30% too narrow, by our tests.", "With spin–orbit coupling a gap in r²SCAN+rVV10 is usually too narrow, so it needn't be nearer the real one than the gap without."], "values": {"formation_energy_eV_per_atom": -1.554, "energy_above_hull_meV_per_atom": 30, "cohesive_energy_eV_per_atom": 4.02, "band_gap_eV": 1.46, "gap_is_direct": false, "least_direct_gap_eV": 1.97, "density_g_per_cm3": 5.28, "volume_Å3_per_atom": 38.85, "magnetic_order": "none", "formation_energy_with_spin_orbit_eV_per_atom": -1.547, "band_gap_with_spin_orbit_eV": 1.2, "least_direct_gap_with_spin_orbit_eV": 1.73, "dimensions_of_bonding": 3, "is_polar": false, "nearest_neighbours_Å": {"Sc–Te": 2.99, "Ac–Te": 3.28, "Cs–Te": 3.65}, "neighbours": {"Cs1": "6 Te (2 at 3.65 and 4 at 3.86 Å)", "Cs2": "6 Te (2 at 3.69, 2 at 3.82 and 2 at 3.88 Å)", "Sc": "6 Te (4 at 2.99 and 2 at 3.01 Å) [ScTe₆ octahedron, angles 82 to 94°]", "Ac": "6 Te (2 at 3.28 and 4 at 3.30 Å) [AcTe₆ octahedron, angles 83 to 97°]", "Te1": "2 Sc at 2.99 Å, 1 Ac at 3.28 Å and 3 Cs (1 at 3.65 and 2 at 3.82 Å)", "Te2": "2 Sc at 2.99 and 3.01 Å, 1 Ac at 3.30 Å and 3 Cs (1 at 3.69, 1 at 3.86 and 1 at 3.88 Å)"}, "lowest_mixture_of_other_formulas": [{"formula": "CsScTe2", "space_group": "P6_3/mmc", "share_of_atoms": 0.667, "formation_energy_eV_per_atom": -1.485, "structure_is_from": "Alexandria"}, {"formula": "CsAcTe2", "space_group": "R-3m", "share_of_atoms": 0.333, "formation_energy_eV_per_atom": -1.78, "structure_is_by_analogy": true}], "energy_above_that_mixture_meV_per_atom": 30}, "structure": {"cell": {"a": 7.808, "b": 13.512, "c": 9.217, "beta": 106.5}, "sites": [["Cs", "2a", 0, 0, 0], ["Cs", "4g", 0, 0.3433, 0], ["Sc", "4h", 0, 0.1676, 0.5], ["Ac", "2d", 0, 0.5, 0.5], ["Te", "4i", 0.1982, 0, 0.6855], ["Te", "8j", 0.2454, 0.3181, 0.6899]], "relaxed_in": "r²SCAN+rVV10", "before_relaxation": {"source": "a calculated one from the Alexandria database", "space_group": "C2/m", "cell": {"a": 7.894, "b": 13.67, "c": 9.291, "beta": 106.6}, "sites": [["Cs", "2a", 0, 0, 0], ["Cs", "4g", 0, 0.341, 0], ["Sc", "4h", 0, 0.1675, 0.5], ["Ac", "2d", 0, 0.5, 0.5], ["Te", "4i", 0.1984, 0, 0.6842], ["Te", "8j", 0.2444, 0.3184, 0.6873]]}}, "notes_on_the_results": {"notes": ["Through its 6 Te, Sc shares edges with 3 Sc and 3 Ac. Through its 6 Te, Ac shares edges with 6 Sc. That count leaves out Cs.", "No moments survive from a start with parallel spins.", "The band gap is indirect, from Γ to the zone-boundary point k = (0, 1, 0). The least direct gap lies at a point near k = (0.5, 0.31, −0.46). Here k is in the reciprocal axes of the conventional cell."]}, "run_times": {"relaxation_and_ground_state": ["The learned potential PET-MAD, first guess at the structure, which DFT may not use (12 atoms): 9 s on 4 vCPUs (Intel Xeon).", "r²SCAN+rVV10 single point, 2 runs (12 atoms): 45 s (16 k-points) and 1.7 min (3×3×3 k-mesh, spin-polarised) on 4 vCPUs (Intel Xeon).", "r²SCAN+rVV10 relaxation, 2 runs (12 atoms): 48 s (100 k-points, 2 steps) and 96 s (3×3×3 k-mesh, 8 steps) on 16 vCPUs (Intel Xeon).", "r²SCAN+rVV10 single point with band energies, 3 runs (12 atoms, 3×3×3 k-mesh): from 14 s (bands at 65 k-points) to 24 s (bands at 45 k-points) on 16 vCPUs, summing to 55 s.", "r²SCAN+rVV10 single point with band energies (12 atoms, 3×3×3 k-mesh, bands at 15 k-points): 66 s on 4 vCPUs (Intel Xeon).", "r²SCAN+rVV10+SOC single point with band energies, 2 runs (12 atoms, 16 k-points): 1.7 min (bands at 11 k-points) and 8.4 min (with a search for the band edges over many further k-points) on 16 vCPUs.", "Together these used 3.8 vCPU-hours."]}}